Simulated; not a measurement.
{"formula": "Y2PdAl8", "space_group": "P4/mmm", "property": "surface energy and work function", "of": {"face": "(0 0 1)", "terminations": ["2 Al, with Pd at 1.38 Å beneath it as cut", "Al, with Y at 0.09 Å beneath it as cut"]}, "method": {"name": "r²SCAN on a slab", "program": "dft", "known_error": "In our r²SCAN tests, work functions were 0.2 eV too low on average and up to 0.7 (37 faces of 16 crystals), and five elements' mean surface energies within 21% of measurement; compounds' are untested."}, "notes": ["The surface stress is rough: in our test on one face of a metal, it went from 0.8 to 1.9 N/m with the mesh and the thickness.", "The cut breaks 21.8 Al–Al (2.93 Å) and 21.8 Y–Al (2.99 Å) bonds per nm², for the two new faces together.", "The slab's two sides differ, so its energy and stress are their means, and any pair of numbers is in the order of the terminations.", "The slab is bare and stoichiometric. A learned potential (PET-OMat) chose its cut and starting positions, from which r²SCAN relaxed it, with its middle held. A reconstruction may have been missed, and no other thickness was tried."], "values": {"mean_surface_energy_J_per_m2": 1.28, "work_function_eV": [3.7, 3.25], "mean_tensile_surface_stress_averaged_over_directions_N_per_m": 1.9, "outer_atoms_move_out_from_slab_middle_A": [{"Al": -0.16}, {"Al": -0.28}]}, "structure": {"cell": {"a": 4.285, "c": 11.123}, "sites": [["Y", "2g", 0, 0, 0.3115], ["Pd", "1a", 0, 0, 0], ["Al", "2e", 0, 0.5, 0.5], ["Al", "2h", 0.5, 0.5, 0.3034], ["Al", "4i", 0, 0.5, 0.1243]], "relaxed_in": "r²SCAN", "starting_structure": "a calculated one from the Alexandria database", "slab": {"atoms": 22, "thickness_A": 11.1, "surface_cell": {"a": 6.06, "b": 6.06, "gamma": 90.0}}}, "ground_state": {"method": "r²SCAN", "program": "dft", "energy_above_hull_meV_per_atom": 33, "magnetic_order": "none"}, "notes_on_the_results": {"notes": ["Relaxing forms new Al–Al bonds of 2.71 Å in place of severed ones, and doubles the face's cell.", "Another cut of this face gives 1.22 J/m², as the mean of its two sides."]}, "run_times": {"this_property": ["The learned potential PET-OMat, first guess at the structure, which DFT may not use (11 atoms): 10 s on 4 vCPUs (AMD EPYC).", "The learned potential PET-OMat, screening and relaxations of candidate slabs, 3 runs (at most 112 atoms): from 43 s (1 face) to 4.9 min (13 faces) on 16 vCPUs, summing to 6.3 min.", "r²SCAN relaxation in a fixed cell, 4 runs (cell with vacuum): from 9 s (11 atoms, 81 k-points, 4 steps) to 68 s (66 atoms, 20 k-points, 6 steps) on 16 vCPUs (AMD EPYC), summing to 2.5 min.", "r²SCAN single point, 7 runs: from 7 s (11 atoms, 1,014 k-points) to 53 s (55 atoms, 36 k-points, cell with vacuum) on 16 vCPUs (AMD EPYC), summing to 3.1 min.", "r²SCAN single point (11 atoms, 169 k-points, cell with vacuum): 17 s on 4 vCPUs (AMD EPYC).", "Together these used 3.2 vCPU-hours.", "These runs were for 4 cuts of its faces together."]}}